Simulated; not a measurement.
{"conductor": "W (bcc)", "boundary": "Σ11 (554)/(-1-18)[1-10] asymmetric tilt boundary", "disorientation_deg": 50.5, "series": ["The resistance of grain boundaries in W (bcc): the misorientation of the (113) twin, on other planes through [1-10]", "The resistance of the Σ11 (554)/(-1-18)[1-10] asymmetric tilt boundary in cubic conductors"], "method": "Landauer transmission at zero bias between two semi-infinite perfect crystals, from plane-wave PAW DFT in our DFT code, in r²SCAN, PBEsol, LAK (the meta-GGA of Lebeda, Aschebrock and Kümmel) and PBEsol+SOC (with spin–orbit coupling), all on one structure. The junction's potential comes from a slab of 125 atoms, with about 15 Å or more of each crystal, k-points that span 38 Å or more, a Gaussian smearing of 0.1 eV and no search for lower electronic states. Each crystal's potential comes from a bulk run of its own. The plane waves fade out smoothly around 330 eV in r²SCAN, 330 eV in PBEsol, 570 eV in LAK and 330 eV in PBEsol+SOC. The conductance per area, G, is averaged over the electrons' energies at 300 K, with the atoms at rest, and is summed over 429 inequivalent k-points in r²SCAN, which the program refined. With G₁ and G₂ the perfect crystals' ballistic conductances, the specific resistance is 1/G − (1/G₁ + 1/G₂)/2, a formula that takes the arriving electrons' directions to be randomised. 1 fΩ m² is 10⁻¹⁵ Ω m². In r²SCAN, PBEsol, LAK and PBEsol+SOC we left out the program's second self-consistent run, at 300 K and on refined k-points.", "structure_found_by": "The clean boundary is flat, ordered and at 0 K. 1,218 trials on interatomic potentials, ranked by the learned potential PET-MAD, proposed its forms. r²SCAN relaxed the best in a periodic bicrystal, whose boundaries are about 13 Å apart, and this is the lowest that ended soundly, or the simplest that ties with it. It was then set between two perfect crystals at r²SCAN's lattice, which were held at the offset of that bicrystal's grains, and r²SCAN relaxed the 19 Å between them again, in a slab with about 7 Å or more of each.", "tests": "On 15 ordered grain boundaries in 11 conductors, 25 Å of each crystal in the slab changed the resistance by at most 0.5%. Relaxing a region about 10 Å thicker around each of those boundaries changed its resistance by at most 2%. As a second code, SIESTA with TBtrans repeated 200 of our smaller ordered boundaries in PBEsol, on the same structures and by the same formula. Of those, 95 had a guest, and 183 were drawn at random. It gave no result on 2 more. Our DFT code's whole resistance differed from SIESTA's by a median 1.3%, and by at most 20%.", "lab_check": "This method missed its lab check. As a share of what measured polycrystals show for each boundary crossed, which is itself uncertain by up to twofold, the median resistance of clean coincidence boundaries was about 90% in Al, 20% in Cu and 20% in Ni. Against less certain measurements it was about 50% in Au and 80% in Mo. Aluminium's coherent twin resisted 9 times as much as in its one measurement, in each of two programs. Earlier studies by this method missed too, as real boundaries in bulk metals resisted more than the calculated ones.", "doubts": ["Some of these results are doubtful; see the notes after them."], "results": {"r²SCAN": {"specific_resistance_fOhm_m2": 1.91, "conductance_per_fOhm_m2": 0.3257, "perfect_crystal's_ballistic_conductance_per_fOhm_m2": {"lower grain": 0.841, "upper grain": 0.88}, "percent_of_channels_reflected": {"lower grain": 61.3, "upper grain": 63.0}, "percent_that_must_reflect_for_want_of_a_channel_at_the_same_wavevector_of_this_cell": {"lower grain": 7.0, "upper grain": 12.0}, "program's_estimate_of_the_k_sum's_error_in_the_conductance_percent": 0.9}, "PBEsol": {"specific_resistance_fOhm_m2": 1.71, "conductance_per_fOhm_m2": 0.3607, "perfect_crystal's_ballistic_conductance_per_fOhm_m2": {"lower grain": 0.926, "upper grain": 0.96}, "percent_of_channels_reflected": {"lower grain": 61.1, "upper grain": 62.4}, "percent_that_must_reflect_for_want_of_a_channel_at_the_same_wavevector_of_this_cell": {"lower grain": 8.0, "upper grain": 12.0}, "program's_estimate_of_the_k_sum's_error_in_the_conductance_percent": 0.8}, "LAK": {"specific_resistance_fOhm_m2": 2.28, "conductance_per_fOhm_m2": 0.2773, "perfect_crystal's_ballistic_conductance_per_fOhm_m2": {"lower grain": 0.735, "upper grain": 0.776}, "percent_of_channels_reflected": {"lower grain": 62.3, "upper grain": 64.3}, "percent_that_must_reflect_for_want_of_a_channel_at_the_same_wavevector_of_this_cell": {"lower grain": 7.0, "upper grain": 12.0}, "program's_estimate_of_the_k_sum's_error_in_the_conductance_percent": 0.7}, "PBEsol+SOC": {"specific_resistance_fOhm_m2": 2.0, "conductance_per_fOhm_m2": 0.3083, "perfect_crystal's_ballistic_conductance_per_fOhm_m2": {"lower grain": 0.79, "upper grain": 0.814}, "percent_of_channels_reflected": {"lower grain": 61.0, "upper grain": 62.1}, "percent_that_must_reflect_for_want_of_a_channel_at_the_same_wavevector_of_this_cell": {"lower grain": 12.0, "upper grain": 14.0}, "program's_estimate_of_the_k_sum's_error_in_the_conductance_percent": 0.8}}, "range_across_methods_as_percent_of_their_mean": 28.9, "resistivity_that_one_such_boundary_across_a_line_every_10_nm_would_add_uOhm_cm": {"r²SCAN": 19.1, "PBEsol": 17.1, "LAK": 22.8, "PBEsol+SOC": 20.0}, "copper_calculated_likewise": {"boundary": "Σ5 (210)[001] symmetric tilt boundary", "specific_resistance_fOhm_m2": {"r²SCAN": 0.142, "PBEsol": 0.14, "LAK": 0.146}, "this_boundary's_over_that": {"r²SCAN": 13, "PBEsol": 12, "LAK": 16}}, "the_boundary": {"about": "In r²SCAN, for the clean boundary in the periodic bicrystal. A bond joins atoms within 3.83 Å. An atom is disturbed if its neighbours lie, as a root mean square, over a tenth of the shortest bond from their places in either grain.", "lattice_constants_A": [3.169, 3.169, 3.169], "energy_J_m2": 2.837, "excess_volume_A3_per_A2": 0.34, "repeat's_area_A2": 40.8, "the_boundary's_plane_is": "no mirror or glide plane", "disturbed_atoms_per_nm2": 31.9, "net_bonds_missing_per_nm2": 12.3, "shortest_distances_A": {"bicrystal": {"W–W": 2.44}, "bulk": {"W–W": 2.74}}}, "its_electrons": {"method": "r²SCAN", "percent_reflected_at_0.15_eV_below_the_Fermi_level_at_it_and_0.15_eV_above": [61, 62, 63], "least_and_most_Bader_charge_e": {"between_the_crystals": {"W": [-0.2, 0.22]}, "in_the_lower_crystal": {"W": 0.01}}}, "structure": {"repeat_in_the_plane_A": [[4.4816, 0.0, 0.0], [-2.2408, 9.1022, 0.0]], "lower_crystal": {"fills_the_heights_below_A": 2.765, "vectors_A": [[-4.4816, 0.0, 0.0], [-2.2408, -9.1022, 0.0], [2.2408, 3.8616, 0.3901]], "atoms_A": [["W", 0.0, 2.62, 5.69]]}, "atoms_between_A": [["W", 0.0, 2.892, 2.964], ["W", 2.241, 6.755, 3.351], ["W", 2.241, 1.52, 3.74], ["W", 0.0, 5.378, 4.128], ["W", 0.0, 0.137, 4.52], ["W", 2.241, 3.999, 4.91], ["W", 0.0, 7.865, 5.296], ["W", 0.0, 2.623, 5.686], ["W", 2.241, 6.479, 6.074], ["W", 2.241, 1.243, 6.473], ["W", 0.0, 5.108, 6.863], ["W", 2.241, 8.962, 7.243], ["W", 2.241, 3.719, 7.655], ["W", 0.0, 7.592, 8.035], ["W", 0.0, 2.348, 8.41], ["W", 2.241, 6.202, 8.799], ["W", 2.241, 0.963, 9.22], ["W", 0.0, 4.835, 9.571], ["W", 2.241, 8.687, 9.938], ["W", 2.241, 3.454, 10.426], ["W", 0.0, 7.316, 10.776], ["W", 0.0, 2.043, 11.025], ["W", 2.241, 5.929, 11.5], ["W", 2.241, 0.696, 12.166], ["W", 0.0, 4.66, 12.329], ["W", 2.241, 8.329, 12.519], ["W", 0.0, 2.332, 13.558], ["W", 2.241, 4.563, 13.854], ["W", 0.0, 7.029, 13.894], ["W", 0.0, 0.079, 14.809], ["W", 2.241, 2.165, 15.04], ["W", 0.0, 4.439, 15.374], ["W", 2.241, 6.638, 15.642], ["W", 0.0, 8.831, 16.214], ["W", 0.0, 1.983, 16.635], ["W", 2.241, 4.173, 16.947], ["W", 0.0, 6.363, 17.272], ["W", 2.241, 8.549, 17.758], ["W", 2.241, 1.678, 18.142], ["W", 0.0, 3.893, 18.51], ["W", 2.241, 6.093, 18.866], ["W", 0.0, 8.286, 19.291], ["W", 0.0, 1.402, 19.696], ["W", 2.241, 3.616, 20.074], ["W", 0.0, 5.821, 20.441], ["W", 2.241, 8.017, 20.856], ["W", 2.241, 1.127, 21.243], ["W", 0.0, 3.339, 21.636], ["W", 2.241, 5.542, 22.014]], "upper_crystal": {"fills_the_heights_above_A": 22.215, "vectors_A": [[4.4816, 0.0, 0.0], [2.2408, 9.1022, 0.0], [2.2408, 2.2066, 0.3901]], "atoms_A": [["W", 2.241, 6.092, 18.9]]}}, "notes_on_the_results": {"doubts": ["In the transmission's longer slab r²SCAN leaves a force of 0.12 eV/Å on a relaxed atom."]}, "run_times": ["r²SCAN relaxation between two leads, in our DFT code (85 atoms): 148 s on 32 vCPUs (Intel Xeon).", "r²SCAN transmission in our DFT code (125 atoms): 119 s on one H100.", "PBEsol transmission in our DFT code (125 atoms): 105 s on one H100.", "LAK transmission in our DFT code (125 atoms): 129 s on one H100.", "PBEsol+SOC transmission in our DFT code (125 atoms): 480 s on one H100."]}